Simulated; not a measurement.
{"formula": "La3Mg5Ag2", "space_group": "P4/mbm", "property": "magnetic ground state among collinear orders", "method": {"name": "r²SCAN", "program": "dft", "known_error": "On metals with no moment on V to Ni or in an f shell in our tests, it told rightly whether a magnet has a net moment or is an antiferromagnet in 4 of 7, gave moments to 7 of 18 that have no magnetic order, and made weak magnets' moments several times too large. Its competing phases and elements may have used any of our builds. Put on one zero, their energies agreed within 0.13 meV per atom in nine of ten, but about one magnetic run in fifty ended in another state."}, "notes": ["The moments are spins alone, and a site's is that within a sphere whose radius is about 0.4 of its atom's shortest bond.", "A label such as La1 counts that element's sites, in the structure's order.", "The polarisation is averaged over about 0.1 eV."], "caution": "Some of these results are doubtful; see the notes after them.", "values": {"magnetic_order": "ferromagnetic", "kind_of_order_is_decided_in_this_method": false, "net_moment_μB_per_formula_unit": 0.95, "magnetisation_T": 0.041, "site_moments_μB": {"La1": 0.12, "La2": 0.08, "Mg1": 0.05}, "spin_polarisation_at_fermi_level_percent": 2, "list_of_orders": [{"order": "parallel spins", "energy_meV_per_magnetic_atom": 0}, {"order": "no moments", "energy_meV_per_magnetic_atom": 8.1}]}, "structure": {"cell": {"a": 10.888, "c": 4.508}, "sites": [["La", "2a", 0, 0, 0], ["La", "4g", 0.1796, 0.6796, 0], ["Mg", "2c", 0, 0.5, 0.5], ["Mg", "8j", 0.063, 0.224, 0.5], ["Ag", "4g", 0.3858, 0.8858, 0]], "relaxed_in": "r²SCAN", "starting_structure": "a calculated one from the Alexandria database"}, "ground_state": {"method": "r²SCAN", "program": "dft", "energy_above_hull_meV_per_atom": 19}, "notes_on_the_results": {"notes": ["By their coarse meshes of k-points, the list's energies can be several meV off.", "The magnetic order is undecided, since a rougher run with opposed spins, which are slight within the atomic spheres, ended near or below parallel spins and wasn't followed up. The values are for the lowest of the other states. DFT often gives a metal weak moments that the real one lacks, so this one's may not be real.", "No state is clearly lower than this one, of those found from eight collinear starts. The list's distances and energies, per La, are from rougher runs with fewer k-points, on the structure relaxed from parallel spins. With the full k-points, and relaxed only where that promised a gain, the best other state lies 7.5 meV per La higher. One rougher run, whose opposed spins are slight within the atomic spheres, ended 1.6 meV per La below parallel spins, and isn't counted among the other states. So parallel spins may lead by less or not at all."]}}